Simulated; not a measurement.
{"formula": "CaFeF4", "space_group": "C2/c", "property": "effective masses", "method": {"name": "r²SCAN+U without spin–orbit coupling or phonons, as the bare bands' conductivity masses, averaged over each edge's carriers at 300 K", "program": "The DFT code and BoltzTraP2 26.3.1"}, "notes": ["A carrier's mass is the harmonic mean over directions.", "The distance to the next band is the least at one k-point, among the states within 0.1 eV of the edge.", "A density-of-states mass is that of one band with both spins which would hold as many carriers.", "The moments are held in their order, which a real crystal may have lost at 300 K. Another order, even of nearly the same energy, can halve or double a heavy mass.", "Values are capped at 50 mₑ. A heavier mass is only rough, and the interpolation's noise can make it far too light.", "These masses can depend strongly on the U, and with the same U two codes differed by a quarter in one of our tests. Real carriers in such a crystal may hop as small polarons, which are left out.", "Coordinates of k are in the reciprocal axes of the conventional cell.", "The remaining notes are on the crystal's structure and ground state.", "In our tests on five chlorides and bromides, the gap in r²SCAN with a U was up to 1.5 eV too narrow. We have tested no fluoride, whose gap may be several eV too narrow.", "r²SCAN+U can choose the wrong magnetic order, or give one to a crystal that really has none."], "caution": "Some of these results are doubtful; see the notes after them.", "values": {"electron_mass_mₑ": 6.4, "electron_masses_by_direction_mₑ": {"at 8° from c": 4.2, "at 8° from the normal to the bc plane": 7.6, "along b": 10}, "electron_density_of_states_mass_mₑ": 2.5, "effective_density_of_conduction_states_at_300_K_per_cm3": 1e+20, "conduction_bottom_at": "Γ", "distance_to_the_next_conduction_band_of_its_spin_eV": 0.08, "distance_to_the_conduction_bottom_of_the_other_spin_eV": 0.13, "hole_mass_mₑ": 45, "hole_masses_by_direction_mₑ": {"at 2° from c": 17, "along b": "over 50", "at 2° from the normal to the bc plane": "over 50"}, "hole_density_of_states_mass_mₑ": 20, "effective_density_of_valence_states_at_300_K_per_cm3": 2.2e+21, "valence_top_at": "near k = (0.39, 0.98, −0.08)", "distance_to_the_next_valence_band_of_its_spin_eV": 0.0, "distance_to_the_valence_top_of_the_other_spin_eV": 1.83}, "structure": {"cell": {"a": 7.111, "b": 10.948, "c": 5.28, "beta": 131.45}, "sites": [["Ca", "4e", 0, 0.1332, 0.25], ["Fe", "4e", 0, 0.5966, 0.25], ["F", "8f", 0.1552, 0.2866, 0.6422], ["F", "8f", 0.2468, 0.4721, 0.2341]], "relaxed_in": "r²SCAN+U (U = 2.5 eV on Fe)", "starting_structure": "a calculated one from the Alexandria database"}, "ground_state": {"method": "r²SCAN+U", "program": "dft", "energy_above_hull_meV_per_atom": 24, "magnetic_order": "ferromagnetic", "kind_of_order_is_decided_in_this_method": false}, "notes_on_the_results": {"notes": ["Holes, whose edge lies at a point near k = (0.39, 0.98, −0.08): 17.0 mₑ at 2° from c, 210 along b and 270 at 2° from the normal to the bc plane, with a harmonic mean of 44.5. Their density-of-states mass, that of one band with both spins which would hold as many carriers as all their valleys do, is 19.6 mₑ. At the edge's own wavevector, the next band of its spin lies 0.16 eV lower. Among the states within 0.1 eV of the edge, that vertical distance falls to zero. The other spin's edge lies about 1.83 eV lower.", "The remaining notes are on the crystal's structure and ground state.", "The magnetic order is undecided, since the lowest states are too close to rank with confidence."], "on_the_method": {"known_error": "We have no test on magnets or on bands as narrow as its electrons' and holes', whose masses depend strongly on the functional and the U, and whose real carriers often hop as small polarons."}}, "run_times": {"this_property": ["r²SCAN+U single point with band energies, 6 runs (12 atoms, 280 k-points, spin-polarised): from 9 s (bands at 56 k-points) to 38 s (bands at 320 k-points) on 16 vCPUs (AMD EPYC), summing to 2.1 min.", "BoltzTraP2, band interpolation and Boltzmann transport (12 atoms, 5 bands, 274 irreducible k-points): 6 s on 4 vCPUs (Intel Xeon).", "Together these used 34 vCPU-minutes."]}}